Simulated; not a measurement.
{"formula": "LiBr", "space_group": "Fm-3m", "property": "an insulator's band gap by Slater's half-occupation idea, a semilocal stand-in for GW", "method": {"name": "the DFT-1/2 method, starting from the crystal as relaxed in r²SCAN", "program": "VASP 6.6.1; Quantum ESPRESSO 7.5 for the free atoms' tabulated potentials", "run_in": "PBEsol-1/2", "in_general": "Ferreira, Marques and Teles's method (2008) adds to PBEsol the change in an atom's potential on losing half an electron, cut off to give the widest gap. It is self-consistent, without spin–orbit coupling. Against Tran and Blaha's measured gaps (2017), ours average 0.3 eV too wide for 32 semiconductors (at worst 1.0), and too narrow for five wide-gap oxides (0.5), seven wide-gap halides (1.0), and copper(I) oxide and halides (0.9). Quantum ESPRESSO's atomic code gives that change in the potential, and VASP the levels. Our own scripts trim the change, add it to the PAW data, choose the shells and radii, and find the band edges.", "caveats": ["Its base functional and its rule for d shells were kept here partly because the alternatives overshot measured gaps further, and this crystal may have been among those compared."]}, "structure": {"cell": {"a": 5.481}, "sites": [["Li", "4a", 0, 0, 0], ["Br", "4b", 0.5, 0.5, 0.5]], "relaxed_in": "r²SCAN", "starting_structure": "a measured one from the Crystallography Open Database"}, "values": {"band_gap_in_PBEsol-1/2_in_eV": 7.05, "excess_of_the_least_direct_gap_over_the_band_gap_in_PBEsol-1/2_in_eV": 0}, "notes_on_the_results": {"notes": ["Band gap in PBEsol-1/2, by VASP, on the structure that r²SCAN gave: 7.05 eV, direct, at Γ.", "In plain PBEsol, the valence top's projection on the atoms' orbitals is 99% Br p. Half an electron was taken from Br 4p.", "The radius was scanned on a coarser k-mesh, where plain PBEsol gives a gap of 4.79 eV. With Br 4p's potential cut off at 1.58, 1.85 and 2.16 Å, the gap is 6.69, 7.05 and 6.77 eV, so 1.87 Å was taken, at the peak of a curve through those.", "With the correction, the projection is 100% Br p at the valence top, and 77% Br s and 23% Li s at the conduction bottom. Only 24% of the bottom projects on the atoms' orbitals, so much of it lies outside their spheres, which those shares don't show.", "Band gap in r²SCAN itself, by our DFT code in the ground state: 5.87 eV, direct, at Γ."]}, "run_times": {"this_calculation": ["VASP, PBEsol-1/2 ground state and band-edge search, with the coarser runs that choose the correction (2 atoms, 6×6×6 k-mesh): 22 s on 16 vCPUs (Intel Xeon)."]}}